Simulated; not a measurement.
{"formula": "La2Cu2O2TeS", "space_group": "P4mm", "property": "orbital make-up of the electronic states", "method": {"name": "r²SCAN, with Löwdin's projections of the states", "program": "our DFT code", "known_error": "In our tests on 61 crystals, our DFT code and VASP agreed within 0.05 eV on a centre and 1 point on a share nine times in ten, but another choice of orbitals often changes a share by 10 to 60% of itself, and typically moves a centre by 0.1 eV, or by 0.3 for an early metal's d and 0.7 for a metal's p."}, "notes": ["Our DFT code projects the states on free atoms' orbitals, made orthogonal by Löwdin's method, and our own script averages over energy, so counts and shares are approximate.", "A shell's centre is the mean energy of the middle 80% of its filled states, over all its element's atoms, and its marks are the means around their 10% and 90% points. Its count includes its share of the bonds, so a formally empty shell has one too.", "What a shell has below the lowest energy that is counted, as in the 2s bands of N, O and F, is left out, so its count can be short.", "Energies are from the valence-band top, and states are counted down to −12 eV, or −17 for Te 5s. A shell may have gaps between its marks, so its centre is a mean and needn't be a level. Weight in a distant band can pull a mark far out, and the centre too.", "The shares of the highest filled and the lowest empty state are means over any states that are degenerate with them. Those within 0.3 eV can differ, since a flatter band nearby can outweigh that state.", "The rest of the states lies in shells that aren't named, such as most elements' outer s, or in no orbital, as between the atoms. Most metals' empty p shells aren't projected on, so their neighbours' counts and shares take in part of that weight.", "The d shell of La is wide enough to take in part of the neighbours' states, so its weight in the filled states can be too high.", "The f shell of La is empty in the free atom, so its count is mixed in from other states, and its weight in the filled states depends much on the projection.", "r²SCAN puts the empty f levels of La too low, so their share of the lowest empty states can be too high.", "These states are calculated without spin–orbit coupling, which would split Te 5p.", "The remaining notes are on the crystal's structure and ground state.", "r²SCAN puts Cu's and Ag's filled d levels too high, so such a compound's gap is typically 0.6 to 1.1 eV too narrow, and can close.", "With spin–orbit coupling a gap in r²SCAN is usually too narrow, so it needn't be nearer the real one than the gap without."], "structure": {"cell": {"a": 4.075, "c": 9.011}, "sites": [["La", "1a", 0, 0, 0], ["La", "1b", 0.5, 0.5, 0.2725], ["Cu", "2c", 0.5, 0, 0.6798], ["O", "2c", 0.5, 0, 0.1371], ["Te", "1a", 0, 0, 0.488], ["S", "1b", 0.5, 0.5, 0.8194]], "relaxed_in": "r²SCAN", "starting_structure": "a calculated one from the Open Quantum Materials Database"}, "values": {"filled_shells": {"La 5d": {"electrons_per_atom": 1.3, "centre_eV": -4.2, "lower_mark_eV": -5.7, "upper_mark_eV": -2.0}, "La 4f": {"electrons_per_atom": 0.2, "centre_eV": -3.21, "lower_mark_eV": -4.5, "upper_mark_eV": -0.9}, "Cu 3d": {"electrons_per_atom": 9.8, "centre_eV": -2.38, "lower_mark_eV": -3.9, "upper_mark_eV": -1.1}, "O 2p": {"electrons_per_atom": 4.7, "centre_eV": -3.85, "lower_mark_eV": -4.7, "upper_mark_eV": -3.0}, "Te 5s": {"electrons_per_atom": 1.7, "centre_eV": -11.59, "lower_mark_eV": -11.9, "upper_mark_eV": -8.8}, "Te 5p": {"electrons_per_atom": 4.8, "centre_eV": -3.04, "lower_mark_eV": -5.2, "upper_mark_eV": -0.6}, "S 3p": {"electrons_per_atom": 4.9, "centre_eV": -4.18, "lower_mark_eV": -5.8, "upper_mark_eV": -1.0}}, "shares_within_0.3_eV_of_the_valence_band_top_percent": {"Te 5p": 41, "Cu 3d": 34, "S 3p": 15, "La 5d": 4, "O 2p": 2, "La 4f": 2, "the rest": 2}, "shares_within_0.3_eV_of_the_conduction_band_bottom_percent": {"La 5d": 32, "La 4f": 28, "Cu 3d": 4, "S 3p": 2, "O 2p": 1, "the rest": 32}, "shares_of_the_highest_filled_state_percent": {"Te 5p": 43, "Cu 3d": 32, "S 3p": 16, "O 2p": 4, "La 5d": 3, "La 4f": 1, "the rest": 1}, "shares_of_the_lowest_empty_state_percent": {"La 5d": 35, "La 4f": 26, "Cu 3d": 5, "the rest": 34}}, "ground_state": {"method": "r²SCAN", "program": "our DFT code", "energy_above_hull_meV_per_atom": 25, "magnetic_order": "none"}, "run_times": {"this_property": ["Our DFT code, r²SCAN single point with density of states (8 atoms, 108 k-points, 1,176-point k-mesh for the density of states): 17 s on 16 vCPUs (AMD EPYC)."]}}